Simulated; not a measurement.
{"formula": "TiSi2", "space_group": "Fddd", "property": "dilute substitutional solute", "of": {"solute": "Mo"}, "method": {"name": "r²SCAN supercell, relaxed in a fixed cell and corrected for its strain", "program": "dft", "known_error": "In pure non-magnetic metals, plain r²SCAN missed 22 measured heats of solution by 0.13 eV on average and up to 0.5, 32 changes of volume by 0.6 Å³ and up to 3.8, with transition metals' the worst, and 18 bindings with a vacancy by 0.07 eV and up to 0.2, and all three heats at saturation were 0.3 to 0.7 eV too high; no compound was checked."}, "notes": ["One atom of Mo took the place of one of Ti or Si in a supercell of 48 atoms that repeats every 9.5 Å, and the atoms were relaxed in the fixed cell. Each of two unlike sites was calculated.", "No site between the atoms was calculated. Each relaxation kept its starting symmetry, so a lower form with less would have been missed. Zero-point motion and the entropy of vibrations are left out.", "The remaining notes are on the crystal's structure and ground state.", "A real form can lie above another if it is made at high pressure or temperature. DFT can also misrank two forms, as r²SCAN puts rutile above anatase, and hcp Co above bcc."], "values": {"replaces": "Ti", "heat_of_solution_from_its_element_eV": -1.45, "chemical_potential_of_the_replaced_atom_for_that_heat_from_its_element_eV": -1.59, "heat_of_solution_at_saturation_eV": -0.04, "change_of_volume_Å3_per_solute_atom": -2.9}, "structure": {"origin_choice": 2, "cell": {"a": 4.777, "b": 8.229, "c": 8.523}, "sites": [["Ti", "8a", 0.125, 0.125, 0.125], ["Si", "16f", 0.125, 0.4624, 0.125]], "relaxed_in": "r²SCAN", "starting_structure": "a measured one from the Crystallography Open Database"}, "ground_state": {"method": "r²SCAN", "program": "dft", "energy_above_hull_meV_per_atom": 23, "magnetic_order": "none"}, "notes_on_the_results": {"notes": ["Its heat of solution on Ti is −1.45 eV, counted from bcc Mo (space group Im-3m), so dissolving it gives off heat. That is for the growth of the host that favours the solute most, with a chemical potential, counted from the element at 0 K, of −1.59 eV for Ti, in equilibrium with elemental Si. It would be 1.65 eV on Si, in the growth that favours each. At saturation the heat on Ti is −0.04 eV, with chemical potentials, counted from the elements at 0 K, of −1.41 eV for Mo and −1.59 eV for Ti, in equilibrium with solid MoSi₂ from the Materials Project. With little or no cost even then, it may dissolve far beyond the dilute limit, or form a compound that isn't listed.", "Relaxing moves the nearest atoms: 10 Si by 0.01 Å outwards on average. By the cell's stress and the host's bulk modulus, each atom of Mo would shrink the crystal by 2.9 Å³, or 20% of a mean atom's volume. The Mo has next to no moment.", "The remaining notes are on the crystal's structure and ground state.", "The crystal lies 23 meV per atom above another structure of this formula, one from the Materials Project in space group Cmcm."]}, "run_times": {"this_property": ["Choice of a supercell: 3 s on 16 vCPUs (Intel Xeon).", "r²SCAN single point, 3 runs (6 atoms, 12×12×12 k-mesh): 8 to 13 s each on 4 vCPUs, summing to 33 s.", "r²SCAN single point, 4 runs (48 atoms): from 28 s (3×3×3 k-mesh, spin-polarised) to 94 s (6×6×6 k-mesh) on 16 vCPUs (AMD EPYC), summing to 3.8 min.", "r²SCAN relaxation in a fixed cell, 4 runs (48 atoms, 3×3×3 k-mesh): from 15 s (4 steps) to 30 s (6 steps) on 16 vCPUs (AMD EPYC), summing to 95 s.", "Together these used 88 vCPU-minutes.", "Its runs, timed or not, include those on the perfect crystal, but not any shared ones behind its elements' energies and its competing phases."]}}